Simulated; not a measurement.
{"material": "amorphous Ba₂Nd₂O₅ on 4H-SiC", "family": "amorphous insulators on GaN and silicon carbide", "design": {"channel": "4H-SiC", "host": "Nd", "guest": "Ba", "share": 0.5, "nitrogen": 0}, "what": "one periodic stack of amorphous Ba₂Nd₂O₅ and 4H-SiC(0001), with two interfaces", "formula": "Ba18Nd18C120H24O57Si120", "method": "Quenched from the melt with the learned potential PET-MAD, and partly relaxed in r²SCAN (our DFT code) with the channel's inner planes held. The barriers use this stack's line-up, HSE06 edges for the channel, and dielectric-dependent PBE0 edges for the vibrating glass. The channel is two mirrored halves, whose backs are capped with hydrogen and face each other across a gap.", "check_against_measurements": {"summary": "Barriers for holes were compared with 18 photoemission values from three groups, mostly of simple oxides on GaN. A change of insulator within one group's values was 0.63 eV off, against 1.03 eV for predicting no change, but among the metal oxides alone it was hardly better than predicting no change. Barriers for electrons failed the same check (1.6 eV off, no better than no change), and oxynitrides, the interface's own dipole and the other properties are unchecked.", "properties": {"barrier for holes": {"bar": "missed, with an error in a change of 0.63 eV, where 0.5 was allowed and predicting no change gives 1.03", "least_change_taken_as_resolved": "0.65 eV"}}, "failed": {"barrier for electrons": "an error in a change of 1.63 eV, against a bar of 0.50 and 1.60 for predicting no change"}}, "known_limit": "Against 12 measured cases on GaN and SiC, ten of this method's conduction edges were within about 0.8 eV, as often high as low. MgO's was about 3 eV too low, and that of an oxide of Al and Ti 1.5 eV too high. So a change in the barrier for electrons between insulators was no better than predicting none. Where our DFT code holds a lanthanide's 4f shell in the core, it uses pslibrary's PAW files with an added f projector. That projector was set by agreement with VASP, so a repeat in VASP isn't wholly independent.", "caveats": ["The learned potential treated Nd as La. DFT has Nd with its 4f shell in the core, so the edges leave out any 4f levels.", "By our own rule, a cell is partly crystallised if its cations' strongest Bragg peak is over half a perfect crystal's. Glassy ones have 0.15 to 0.4 of it, and some lie between.", "The hybrid's gaps of these glasses can miss those of real films by about 2 eV either way. Silica's is 9.9 eV against a measured 8.9 (Afanas'ev and Stesmans, 2000), and MgO's barriers on GaN are 2.3 eV for holes and 0.1 for electrons, against a measured 1.2 and 2.8 (Supardan and colleagues, 2019)."], "quench_ps": 13.8, "partly_crystallised": false, "strongest_bragg_peak_of_the_cations": 0.364, "barriers_ev": {"electrons": 0.422, "holes": 0.577}, "r2scan_gap_at_one_k_point_ev": 1.533, "largest_force_left_ev_angstrom": 0.509, "structure_from_learned_potential": {"lattice_angstrom": [[9.228, 5.328, 0.0], [-9.228, 5.328, 0.0], [0.0, 0.0, 49.306]], "sites_fractional": [["Si", 0.0037, 0.5025, 0.5571], ["Si", 0.166, 0.8306, 0.5567], ["Si", 0.0047, 0.0049, 0.5595], ["Si", 0.166, 0.337, 0.5572], ["Si", 0.3338, 0.6661, 0.5572], ["Si", 0.3427, 0.1652, 0.5571], ["Si", 0.4971, 0.4967, 0.5571], ["Si", 0.6715, 0.8412, 0.5588], ["Si", 0.4986, 0.9987, 0.546], ["Si", 0.6668, 0.3367, 0.5484], ["Si", 0.8304, 0.6673, 0.5583], ["Si", 0.8333, 0.1706, 0.5571], ["C", 0.1683, 0.6666, 0.5433], ["C", 0.3314, 0.998, 0.5419], ["C", 0.1731, 0.1692, 0.5453], ["C", 0.3338, 0.501, 0.5435], ["C", 0.5025, 0.8332, 0.5434], ["C", 0.4996, 0.3336, 0.542], ["C", 0.6649, 0.6687, 0.5449], ["C", 0.8371, 0.0046, 0.5446], ["C", 0.6665, 0.168, 0.5421], ["C", 0.836, 0.5031, 0.5434], ["C", 0.999, 0.8342, 0.5448], ["C", 0.9989, 0.3344, 0.5435], ["Si", 0.1666, 0.6659, 0.5052], ["Si", 0.3313, 0.9993, 0.5036], ["Si", 0.1673, 0.167, 0.506], ["Si", 0.3329, 0.5, 0.5053], ["Si", 0.5003, 0.8317, 0.5042], ["Si", 0.4989, 0.3338, 0.5038], ["Si", 0.6667, 0.6679, 0.5059], ["Si", 0.8351, 0.0007, 0.5058], ["Si", 0.6676, 0.1672, 0.5031], ["Si", 0.8347, 0.5018, 0.5044], ["Si", 0.999, 0.8336, 0.5059], ["Si", 0.0005, 0.3335, 0.5052], ["C", 0.1667, 0.5, 0.4921], ["C", 0.3333, 0.8333, 0.4921], ["C", 0.1667, 1.0, 0.4921], ["C", 0.3333, 0.3333, 0.4921], ["C", 0.5, 0.6667, 0.4921], ["C", 0.5, 0.1667, 0.4921], ["C", 0.6667, 0.5, 0.4921], ["C", 0.8333, 0.8333, 0.4921], ["C", 0.6667, 1.0, 0.4921], ["C", 0.8333, 0.3333, 0.4921], ["C", 0.0, 0.6667, 0.4921], ["C", 0.0, 0.1667, 0.4921], ["Si", 0.1667, 0.5, 0.4537], ["Si", 0.3333, 0.8333, 0.4537], ["Si", 0.1667, 1.0, 0.4537], ["Si", 0.3333, 0.3333, 0.4537], ["Si", 0.5, 0.6667, 0.4537], ["Si", 0.5, 0.1667, 0.4537], ["Si", 0.6667, 0.5, 0.4537], ["Si", 0.8333, 0.8333, 0.4537], ["Si", 0.6667, 1.0, 0.4537], ["Si", 0.8333, 0.3333, 0.4537], ["Si", 0.0, 0.6667, 0.4537], ["Si", 0.0, 0.1667, 0.4537], ["C", 0.1667, 0.6667, 0.4409], ["C", 0.3333, 0.0, 0.4409], ["C", 0.1667, 0.1667, 0.4409], ["C", 0.3333, 0.5, 0.4409], ["C", 0.5, 0.8333, 0.4409], ["C", 0.5, 0.3333, 0.4409], ["C", 0.6667, 0.6667, 0.4409], ["C", 0.8333, 0.0, 0.4409], ["C", 0.6667, 0.1667, 0.4409], ["C", 0.8333, 0.5, 0.4409], ["C", 0.0, 0.8333, 0.4409], ["C", 0.0, 0.3333, 0.4409], ["Si", 0.1667, 0.6667, 0.4026], ["Si", 0.3333, 0.0, 0.4026], ["Si", 0.1667, 0.1667, 0.4026], ["Si", 0.3333, 0.5, 0.4026], ["Si", 0.5, 0.8333, 0.4026], ["Si", 0.5, 0.3333, 0.4026], ["Si", 0.6667, 0.6667, 0.4026], ["Si", 0.8333, 0.0, 0.4026], ["Si", 0.6667, 0.1667, 0.4026], ["Si", 0.8333, 0.5, 0.4026], ["Si", 0.0, 0.8333, 0.4026], ["Si", 0.0, 0.3333, 0.4026], ["C", 1.0, 0.5, 0.3899], ["C", 0.1667, 0.8333, 0.3899], ["C", 0.0, 0.0, 0.3899], ["C", 0.1667, 0.3333, 0.3899], ["C", 0.3333, 0.6667, 0.3899], ["C", 0.3333, 0.1667, 0.3899], ["C", 0.5, 0.5, 0.3899], ["C", 0.6667, 0.8333, 0.3899], ["C", 0.5, 1.0, 0.3899], ["C", 0.6667, 0.3333, 0.3899], ["C", 0.8333, 0.6667, 0.3899], ["C", 0.8333, 0.1667, 0.3899], ["Si", 1.0, 0.5, 0.3515], ["Si", 0.1667, 0.8333, 0.3515], ["Si", 0.0, 0.0, 0.3515], ["Si", 0.1667, 0.3333, 0.3515], ["Si", 0.3333, 0.6667, 0.3515], ["Si", 0.3333, 0.1667, 0.3515], ["Si", 0.5, 0.5, 0.3515], ["Si", 0.6667, 0.8333, 0.3515], ["Si", 0.5, 1.0, 0.3515], ["Si", 0.6667, 0.3333, 0.3515], ["Si", 0.8333, 0.6667, 0.3515], ["Si", 0.8333, 0.1667, 0.3515], ["C", 0.1667, 0.6667, 0.3387], ["C", 0.3333, 0.0, 0.3387], ["C", 0.1667, 0.1667, 0.3387], ["C", 0.3333, 0.5, 0.3387], ["C", 0.5, 0.8333, 0.3387], ["C", 0.5, 0.3333, 0.3387], ["C", 0.6667, 0.6667, 0.3387], ["C", 0.8333, 0.0, 0.3387], ["C", 0.6667, 0.1667, 0.3387], ["C", 0.8333, 0.5, 0.3387], ["C", 0.0, 0.8333, 0.3387], ["C", 0.0, 0.3333, 0.3387], ["H", 0.1667, 0.6667, 0.317], ["H", 0.3333, 0.0, 0.317], ["H", 0.1667, 0.1667, 0.317], ["H", 0.3333, 0.5, 0.317], ["H", 0.5, 0.8333, 0.317], ["H", 0.5, 0.3333, 0.317], ["H", 0.6667, 0.6667, 0.317], ["H", 0.8333, 0.0, 0.317], ["H", 0.6667, 0.1667, 0.317], ["H", 0.8333, 0.5, 0.317], ["H", 0.0, 0.8333, 0.317], ["H", 0.0, 0.3333, 0.317], ["Si", 0.9987, 0.5057, 0.9984], ["Si", 0.1671, 0.8354, 0.9991], ["Si", 0.996, 0.0064, 0.9993], ["Si", 0.1685, 0.3353, 0.9978], ["Si", 0.3335, 0.6641, 0.9988], ["Si", 0.3317, 0.1667, 0.9973], ["Si", 0.5024, 0.5028, 0.9983], ["Si", 0.6634, 0.8318, 0.0109], ["Si", 0.5004, 0.0, 0.9988], ["Si", 0.6667, 0.3345, 0.9977], ["Si", 0.8372, 0.6782, 0.9983], ["Si", 0.8306, 0.1704, 0.0065], ["C", 0.1677, 0.6678, 0.012], ["C", 0.3348, 0.0018, 0.0117], ["C", 0.1658, 0.1686, 0.0117], ["C", 0.3342, 0.5001, 0.012], ["C", 0.4967, 0.8329, 0.0133], ["C", 0.4996, 0.3339, 0.0111], ["C", 0.6679, 0.6673, 0.0135], ["C", 0.8307, 0.0025, 0.0141], ["C", 0.6634, 0.1681, 0.0131], ["C", 0.8319, 0.5048, 0.0113], ["C", 0.0021, 0.8409, 0.0123], ["C", 0.0007, 0.3369, 0.012], ["Si", 0.1664, 0.6666, 0.0505], ["Si", 0.3333, 0.0008, 0.0503], ["Si", 0.1677, 0.1671, 0.0503], ["Si", 0.3331, 0.4991, 0.0504], ["Si", 0.4975, 0.8328, 0.0521], ["Si", 0.4994, 0.3331, 0.05], ["Si", 0.6667, 0.6649, 0.0521], ["Si", 0.8342, 0.0009, 0.0529], ["Si", 0.6653, 0.1675, 0.0516], ["Si", 0.8332, 0.5013, 0.0501], ["Si", 0.0013, 0.8348, 0.0506], ["Si", 0.001, 0.335, 0.0512], ["C", 0.1667, 0.5, 0.0637], ["C", 0.3333, 0.8333, 0.0637], ["C", 0.1667, 1.0, 0.0637], ["C", 0.3333, 0.3333, 0.0637], ["C", 0.5, 0.6667, 0.0637], ["C", 0.5, 0.1667, 0.0637], ["C", 0.6667, 0.5, 0.0637], ["C", 0.8333, 0.8333, 0.0637], ["C", 0.6667, 1.0, 0.0637], ["C", 0.8333, 0.3333, 0.0637], ["C", 0.0, 0.6667, 0.0637], ["C", 0.0, 0.1667, 0.0637], ["Si", 0.1667, 0.5, 0.1021], ["Si", 0.3333, 0.8333, 0.1021], ["Si", 0.1667, 1.0, 0.1021], ["Si", 0.3333, 0.3333, 0.1021], ["Si", 0.5, 0.6667, 0.1021], ["Si", 0.5, 0.1667, 0.1021], ["Si", 0.6667, 0.5, 0.1021], ["Si", 0.8333, 0.8333, 0.1021], ["Si", 0.6667, 1.0, 0.1021], ["Si", 0.8333, 0.3333, 0.1021], ["Si", 0.0, 0.6667, 0.1021], ["Si", 0.0, 0.1667, 0.1021], ["C", 0.1667, 0.6667, 0.1149], ["C", 0.3333, 0.0, 0.1149], ["C", 0.1667, 0.1667, 0.1149], ["C", 0.3333, 0.5, 0.1149], ["C", 0.5, 0.8333, 0.1149], ["C", 0.5, 0.3333, 0.1149], ["C", 0.6667, 0.6667, 0.1149], ["C", 0.8333, 0.0, 0.1149], ["C", 0.6667, 0.1667, 0.1149], ["C", 0.8333, 0.5, 0.1149], ["C", 0.0, 0.8333, 0.1149], ["C", 0.0, 0.3333, 0.1149], ["Si", 0.1667, 0.6667, 0.1532], ["Si", 0.3333, 0.0, 0.1532], ["Si", 0.1667, 0.1667, 0.1532], ["Si", 0.3333, 0.5, 0.1532], ["Si", 0.5, 0.8333, 0.1532], ["Si", 0.5, 0.3333, 0.1532], ["Si", 0.6667, 0.6667, 0.1532], ["Si", 0.8333, 0.0, 0.1532], ["Si", 0.6667, 0.1667, 0.1532], ["Si", 0.8333, 0.5, 0.1532], ["Si", 0.0, 0.8333, 0.1532], ["Si", 0.0, 0.3333, 0.1532], ["C", 1.0, 0.5, 0.1659], ["C", 0.1667, 0.8333, 0.1659], ["C", 0.0, 0.0, 0.1659], ["C", 0.1667, 0.3333, 0.1659], ["C", 0.3333, 0.6667, 0.1659], ["C", 0.3333, 0.1667, 0.1659], ["C", 0.5, 0.5, 0.1659], ["C", 0.6667, 0.8333, 0.1659], ["C", 0.5, 1.0, 0.1659], ["C", 0.6667, 0.3333, 0.1659], ["C", 0.8333, 0.6667, 0.1659], ["C", 0.8333, 0.1667, 0.1659], ["Si", 1.0, 0.5, 0.2043], ["Si", 0.1667, 0.8333, 0.2043], ["Si", 0.0, 0.0, 0.2043], ["Si", 0.1667, 0.3333, 0.2043], ["Si", 0.3333, 0.6667, 0.2043], ["Si", 0.3333, 0.1667, 0.2043], ["Si", 0.5, 0.5, 0.2043], ["Si", 0.6667, 0.8333, 0.2043], ["Si", 0.5, 1.0, 0.2043], ["Si", 0.6667, 0.3333, 0.2043], ["Si", 0.8333, 0.6667, 0.2043], ["Si", 0.8333, 0.1667, 0.2043], ["C", 0.1667, 0.6667, 0.2171], ["C", 0.3333, 0.0, 0.2171], ["C", 0.1667, 0.1667, 0.2171], ["C", 0.3333, 0.5, 0.2171], ["C", 0.5, 0.8333, 0.2171], ["C", 0.5, 0.3333, 0.2171], ["C", 0.6667, 0.6667, 0.2171], ["C", 0.8333, 0.0, 0.2171], ["C", 0.6667, 0.1667, 0.2171], ["C", 0.8333, 0.5, 0.2171], ["C", 0.0, 0.8333, 0.2171], ["C", 0.0, 0.3333, 0.2171], ["H", 0.1667, 0.6667, 0.2388], ["H", 0.3333, 0.0, 0.2388], ["H", 0.1667, 0.1667, 0.2388], ["H", 0.3333, 0.5, 0.2388], ["H", 0.5, 0.8333, 0.2388], ["H", 0.5, 0.3333, 0.2388], ["H", 0.6667, 0.6667, 0.2388], ["H", 0.8333, 0.0, 0.2388], ["H", 0.6667, 0.1667, 0.2388], ["H", 0.8333, 0.5, 0.2388], ["H", 0.0, 0.8333, 0.2388], ["H", 0.0, 0.3333, 0.2388], ["Nd", 0.7476, 0.1045, 0.7516], ["O", 0.8371, 0.7067, 0.9664], ["O", 0.7854, 0.9002, 0.851], ["O", 0.2569, 0.7875, 0.6466], ["O", 0.3948, 0.4835, 0.7804], ["O", 0.5767, 0.5453, 0.7085], ["O", 0.1627, 0.3373, 0.9653], ["Ba", 0.3426, 0.6062, 0.8175], ["O", 0.1649, 0.6674, 0.7845], ["O", 0.3543, 0.6621, 0.7247], ["O", 0.4604, 0.2605, 0.8218], ["Ba", 0.9603, 0.4274, 0.8581], ["O", 0.793, 0.8637, 0.658], ["O", 0.5246, 0.5255, 0.9662], ["Ba", 0.918, 0.2609, 0.9393], ["Ba", 0.3079, 0.3941, 0.6926], ["Nd", 0.1524, 0.9013, 0.8729], ["O", 0.8195, 0.6499, 0.5909], ["Nd", 0.1921, 0.6753, 0.9341], ["Nd", 0.825, 0.6771, 0.692], ["Ba", 0.8275, 0.291, 0.6825], ["Ba", 0.2915, 0.9894, 0.6818], ["O", 0.8044, 0.1786, 0.5889], ["Ba", 0.5916, 0.8736, 0.6853], ["O", 0.5475, 0.3491, 0.9051], ["Ba", 0.0187, 0.8108, 0.6259], ["Nd", 0.1313, 0.8221, 0.809], ["O", 0.7536, 0.9048, 0.7294], ["Nd", 0.1762, 0.5414, 0.6254], ["O", 0.2884, 0.2023, 0.7352], ["O", 0.2151, 0.121, 0.9], ["O", 0.6701, 0.3146, 0.9653], ["O", 0.5844, 0.7321, 0.9019], ["Nd", 0.5345, 0.0924, 0.8101], ["O", 0.3241, 0.1586, 0.9643], ["Ba", 0.6344, 0.8286, 0.9463], ["O", 0.9506, 0.6713, 0.8426], ["O", 0.6684, 0.8592, 0.5914], ["O", 0.0105, 0.0162, 0.5926], ["O", 0.9524, 0.7902, 0.9039], ["Ba", 0.6857, 0.4999, 0.8091], ["Nd", 0.0942, 0.964, 0.9367], ["O", 0.1457, 0.0545, 0.8382], ["O", 0.5205, 0.5372, 0.8469], ["O", 0.9928, 0.3156, 0.644], ["Nd", 0.6198, 0.3707, 0.7369], ["O", 0.0218, 0.1008, 0.779], ["Nd", 0.5537, 0.6727, 0.7488], ["O", 0.1633, 0.8307, 0.9661], ["O", 0.695, 0.573, 0.7624], ["Nd", 0.9526, 0.0997, 0.8269], ["O", 0.9989, 0.5068, 0.9656], ["O", 0.3489, 0.4855, 0.6433], ["O", 0.0005, 0.5084, 0.5898], ["O", 0.838, 0.4824, 0.716], ["O", 0.4853, 0.463, 0.5891], ["Nd", 0.8569, 0.0747, 0.6264], ["O", 0.6708, 0.2635, 0.7748], ["O", 0.0522, 0.8699, 0.7074], ["O", 0.7665, 0.1721, 0.8359], ["O", 0.823, 0.5628, 0.6529], ["O", 0.3264, 0.881, 0.839], ["Ba", 0.084, 0.5115, 0.742], ["O", 0.5169, 0.9929, 0.9667], ["Ba", 0.7603, 0.3868, 0.6139], ["O", 0.6774, 0.0934, 0.9148], ["Nd", 0.4941, 0.1325, 0.9293], ["Ba", 0.6128, 0.6532, 0.6248], ["O", 0.3522, 0.6735, 0.9661], ["O", 0.1855, 0.842, 0.5887], ["Ba", 0.4408, 0.9402, 0.6115], ["Ba", 0.3602, 0.3995, 0.9284], ["Nd", 0.2805, 0.2682, 0.6181], ["O", 0.0323, 0.4854, 0.9077], ["O", 0.3781, 0.1585, 0.5889], ["Ba", 0.3527, 0.8924, 0.7462], ["O", 0.6587, 0.0704, 0.6479], ["O", 0.9635, 0.0186, 0.9673], ["O", 0.5926, 0.0989, 0.7184], ["O", 0.2462, 0.1593, 0.6588], ["Ba", 0.5898, 0.9507, 0.8728], ["Nd", 0.2831, 0.227, 0.7825], ["Nd", 0.3423, 0.2932, 0.8573], ["O", 0.3455, 0.6771, 0.5898], ["Ba", 0.7882, 0.5255, 0.9308], ["O", 0.1597, 0.3479, 0.5898], ["Nd", 0.0222, 0.0473, 0.7301], ["Nd", 0.7269, 0.6962, 0.8721], ["O", 0.2931, 0.8925, 0.9096], ["O", 0.559, 0.9262, 0.7774], ["O", 0.974, 0.2409, 0.723], ["O", 0.3087, 0.0179, 0.7845], ["O", 0.1527, 0.3434, 0.841]]}, "structure_after_r2scan": {"lattice_angstrom": [[9.228, 5.328, 0.0], [-9.228, 5.328, 0.0], [0.0, 0.0, 49.306]], "sites_fractional": [["Si", 0.0059, 0.5025, 0.5577], ["Si", 0.1653, 0.8305, 0.5572], ["Si", 0.0045, 0.0054, 0.5594], ["Si", 0.1663, 0.3363, 0.5574], ["Si", 0.3334, 0.6659, 0.5572], ["Si", 0.3424, 0.1652, 0.5566], ["Si", 0.4975, 0.4975, 0.5571], ["Si", 0.6718, 0.8412, 0.5588], ["Si", 0.4982, 0.999, 0.5465], ["Si", 0.6663, 0.3364, 0.5474], ["Si", 0.8316, 0.6681, 0.5587], ["Si", 0.8327, 0.1707, 0.5565], ["C", 0.1682, 0.6671, 0.5433], ["C", 0.3312, 0.9976, 0.5419], ["C", 0.1728, 0.1691, 0.5451], ["C", 0.3337, 0.5008, 0.5435], ["C", 0.5026, 0.834, 0.5434], ["C", 0.4999, 0.3343, 0.5418], ["C", 0.6656, 0.6689, 0.5451], ["C", 0.8369, 0.0047, 0.5444], ["C", 0.6658, 0.168, 0.5414], ["C", 0.8362, 0.5022, 0.544], ["C", 0.9992, 0.8347, 0.5449], ["C", 0.9997, 0.3345, 0.5435], ["Si", 0.1665, 0.6657, 0.5055], ["Si", 0.3312, 0.9988, 0.5038], ["Si", 0.1674, 0.1669, 0.5061], ["Si", 0.3328, 0.5001, 0.5055], ["Si", 0.5, 0.8318, 0.5044], ["Si", 0.4989, 0.3339, 0.5038], ["Si", 0.6669, 0.6681, 0.5062], ["Si", 0.8353, 0.0006, 0.5059], ["Si", 0.6673, 0.1669, 0.5027], ["Si", 0.8347, 0.5015, 0.5046], ["Si", 0.999, 0.8336, 0.5062], ["Si", 0.0011, 0.3335, 0.5055], ["C", 0.1667, 0.5, 0.4921], ["C", 0.3333, 0.8333, 0.4921], ["C", 0.1667, 1.0, 0.4921], ["C", 0.3333, 0.3333, 0.4921], ["C", 0.5, 0.6667, 0.4921], ["C", 0.5, 0.1667, 0.4921], ["C", 0.6667, 0.5, 0.4921], ["C", 0.8333, 0.8333, 0.4921], ["C", 0.6667, 1.0, 0.4921], ["C", 0.8333, 0.3333, 0.4921], ["C", 0.0, 0.6667, 0.4921], ["C", 0.0, 0.1667, 0.4921], ["Si", 0.1667, 0.5, 0.4537], ["Si", 0.3333, 0.8333, 0.4537], ["Si", 0.1667, 1.0, 0.4537], ["Si", 0.3333, 0.3333, 0.4537], ["Si", 0.5, 0.6667, 0.4537], ["Si", 0.5, 0.1667, 0.4537], ["Si", 0.6667, 0.5, 0.4537], ["Si", 0.8333, 0.8333, 0.4537], ["Si", 0.6667, 1.0, 0.4537], ["Si", 0.8333, 0.3333, 0.4537], ["Si", 0.0, 0.6667, 0.4537], ["Si", 0.0, 0.1667, 0.4537], ["C", 0.1667, 0.6667, 0.4409], ["C", 0.3333, 0.0, 0.4409], ["C", 0.1667, 0.1667, 0.4409], ["C", 0.3333, 0.5, 0.4409], ["C", 0.5, 0.8333, 0.4409], ["C", 0.5, 0.3333, 0.4409], ["C", 0.6667, 0.6667, 0.4409], ["C", 0.8333, 0.0, 0.4409], ["C", 0.6667, 0.1667, 0.4409], ["C", 0.8333, 0.5, 0.4409], ["C", 0.0, 0.8333, 0.4409], ["C", 0.0, 0.3333, 0.4409], ["Si", 0.1667, 0.6667, 0.4026], ["Si", 0.3333, 0.0, 0.4026], ["Si", 0.1667, 0.1667, 0.4026], ["Si", 0.3333, 0.5, 0.4026], ["Si", 0.5, 0.8333, 0.4026], ["Si", 0.5, 0.3333, 0.4026], ["Si", 0.6667, 0.6667, 0.4026], ["Si", 0.8333, 0.0, 0.4026], ["Si", 0.6667, 0.1667, 0.4026], ["Si", 0.8333, 0.5, 0.4026], ["Si", 0.0, 0.8333, 0.4026], ["Si", 0.0, 0.3333, 0.4026], ["C", 1.0, 0.5, 0.3899], ["C", 0.1667, 0.8333, 0.3899], ["C", 0.0, 0.0, 0.3899], ["C", 0.1667, 0.3333, 0.3899], ["C", 0.3333, 0.6667, 0.3899], ["C", 0.3333, 0.1667, 0.3899], ["C", 0.5, 0.5, 0.3899], ["C", 0.6667, 0.8333, 0.3899], ["C", 0.5, 1.0, 0.3899], ["C", 0.6667, 0.3333, 0.3899], ["C", 0.8333, 0.6667, 0.3899], ["C", 0.8333, 0.1667, 0.3899], ["Si", 1.0, 0.5, 0.3515], ["Si", 0.1667, 0.8333, 0.3515], ["Si", 0.0, 0.0, 0.3515], ["Si", 0.1667, 0.3333, 0.3515], ["Si", 0.3333, 0.6667, 0.3515], ["Si", 0.3333, 0.1667, 0.3515], ["Si", 0.5, 0.5, 0.3515], ["Si", 0.6667, 0.8333, 0.3515], ["Si", 0.5, 1.0, 0.3515], ["Si", 0.6667, 0.3333, 0.3515], ["Si", 0.8333, 0.6667, 0.3515], ["Si", 0.8333, 0.1667, 0.3515], ["C", 0.1667, 0.6667, 0.3387], ["C", 0.3333, 0.0, 0.3387], ["C", 0.1667, 0.1667, 0.3387], ["C", 0.3333, 0.5, 0.3387], ["C", 0.5, 0.8333, 0.3387], ["C", 0.5, 0.3333, 0.3387], ["C", 0.6667, 0.6667, 0.3387], ["C", 0.8333, 0.0, 0.3387], ["C", 0.6667, 0.1667, 0.3387], ["C", 0.8333, 0.5, 0.3387], ["C", 0.0, 0.8333, 0.3387], ["C", 0.0, 0.3333, 0.3387], ["H", 0.1667, 0.6667, 0.317], ["H", 0.3333, 0.0, 0.317], ["H", 0.1667, 0.1667, 0.317], ["H", 0.3333, 0.5, 0.317], ["H", 0.5, 0.8333, 0.317], ["H", 0.5, 0.3333, 0.317], ["H", 0.6667, 0.6667, 0.317], ["H", 0.8333, 0.0, 0.317], ["H", 0.6667, 0.1667, 0.317], ["H", 0.8333, 0.5, 0.317], ["H", 0.0, 0.8333, 0.317], ["H", 0.0, 0.3333, 0.317], ["Si", 0.9963, 0.5052, 0.9981], ["Si", 0.1667, 0.8335, 0.9992], ["Si", 0.9955, 0.0049, 0.9992], ["Si", 0.167, 0.3329, 0.9979], ["Si", 0.3311, 0.6621, 0.9984], ["Si", 0.33, 0.1633, 0.997], ["Si", 0.4997, 0.4996, 0.9973], ["Si", 0.6616, 0.8306, 0.0091], ["Si", 0.5, 0.998, 0.9989], ["Si", 0.6649, 0.3325, 0.9973], ["Si", 0.8359, 0.6765, 0.998], ["Si", 0.8297, 0.169, 0.0084], ["C", 0.1659, 0.6658, 0.012], ["C", 0.3343, 0.0, 0.0118], ["C", 0.165, 0.1668, 0.0118], ["C", 0.333, 0.4986, 0.0118], ["C", 0.4952, 0.8306, 0.0133], ["C", 0.498, 0.3318, 0.0107], ["C", 0.6656, 0.6658, 0.0129], ["C", 0.8295, 0.0005, 0.0143], ["C", 0.6629, 0.1671, 0.0131], ["C", 0.8299, 0.5032, 0.0112], ["C", 0.0011, 0.8392, 0.0122], ["C", 0.999, 0.3358, 0.0119], ["Si", 0.1661, 0.6663, 0.0502], ["Si", 0.3332, 0.0003, 0.0501], ["Si", 0.1679, 0.1666, 0.0501], ["Si", 0.3331, 0.4988, 0.05], ["Si", 0.4973, 0.832, 0.0518], ["Si", 0.499, 0.3329, 0.0495], ["Si", 0.6659, 0.6647, 0.0515], ["Si", 0.8338, 0.0, 0.053], ["Si", 0.6651, 0.1674, 0.0517], ["Si", 0.8328, 0.5013, 0.0498], ["Si", 0.0014, 0.8346, 0.0503], ["Si", 0.0007, 0.3349, 0.0513], ["C", 0.1667, 0.5, 0.0637], ["C", 0.3333, 0.8333, 0.0637], ["C", 0.1667, 1.0, 0.0637], ["C", 0.3333, 0.3333, 0.0637], ["C", 0.5, 0.6667, 0.0637], ["C", 0.5, 0.1667, 0.0637], ["C", 0.6667, 0.5, 0.0637], ["C", 0.8333, 0.8333, 0.0637], ["C", 0.6667, 1.0, 0.0637], ["C", 0.8333, 0.3333, 0.0637], ["C", 0.0, 0.6667, 0.0637], ["C", 0.0, 0.1667, 0.0637], ["Si", 0.1667, 0.5, 0.1021], ["Si", 0.3333, 0.8333, 0.1021], ["Si", 0.1667, 1.0, 0.1021], ["Si", 0.3333, 0.3333, 0.1021], ["Si", 0.5, 0.6667, 0.1021], ["Si", 0.5, 0.1667, 0.1021], ["Si", 0.6667, 0.5, 0.1021], ["Si", 0.8333, 0.8333, 0.1021], ["Si", 0.6667, 1.0, 0.1021], ["Si", 0.8333, 0.3333, 0.1021], ["Si", 0.0, 0.6667, 0.1021], ["Si", 0.0, 0.1667, 0.1021], ["C", 0.1667, 0.6667, 0.1149], ["C", 0.3333, 0.0, 0.1149], ["C", 0.1667, 0.1667, 0.1149], ["C", 0.3333, 0.5, 0.1149], ["C", 0.5, 0.8333, 0.1149], ["C", 0.5, 0.3333, 0.1149], ["C", 0.6667, 0.6667, 0.1149], ["C", 0.8333, 0.0, 0.1149], ["C", 0.6667, 0.1667, 0.1149], ["C", 0.8333, 0.5, 0.1149], ["C", 0.0, 0.8333, 0.1149], ["C", 0.0, 0.3333, 0.1149], ["Si", 0.1667, 0.6667, 0.1532], ["Si", 0.3333, 0.0, 0.1532], ["Si", 0.1667, 0.1667, 0.1532], ["Si", 0.3333, 0.5, 0.1532], ["Si", 0.5, 0.8333, 0.1532], ["Si", 0.5, 0.3333, 0.1532], ["Si", 0.6667, 0.6667, 0.1532], ["Si", 0.8333, 0.0, 0.1532], ["Si", 0.6667, 0.1667, 0.1532], ["Si", 0.8333, 0.5, 0.1532], ["Si", 0.0, 0.8333, 0.1532], ["Si", 0.0, 0.3333, 0.1532], ["C", 1.0, 0.5, 0.1659], ["C", 0.1667, 0.8333, 0.1659], ["C", 0.0, 0.0, 0.1659], ["C", 0.1667, 0.3333, 0.1659], ["C", 0.3333, 0.6667, 0.1659], ["C", 0.3333, 0.1667, 0.1659], ["C", 0.5, 0.5, 0.1659], ["C", 0.6667, 0.8333, 0.1659], ["C", 0.5, 1.0, 0.1659], ["C", 0.6667, 0.3333, 0.1659], ["C", 0.8333, 0.6667, 0.1659], ["C", 0.8333, 0.1667, 0.1659], ["Si", 1.0, 0.5, 0.2043], ["Si", 0.1667, 0.8333, 0.2043], ["Si", 0.0, 0.0, 0.2043], ["Si", 0.1667, 0.3333, 0.2043], ["Si", 0.3333, 0.6667, 0.2043], ["Si", 0.3333, 0.1667, 0.2043], ["Si", 0.5, 0.5, 0.2043], ["Si", 0.6667, 0.8333, 0.2043], ["Si", 0.5, 1.0, 0.2043], ["Si", 0.6667, 0.3333, 0.2043], ["Si", 0.8333, 0.6667, 0.2043], ["Si", 0.8333, 0.1667, 0.2043], ["C", 0.1667, 0.6667, 0.2171], ["C", 0.3333, 0.0, 0.2171], ["C", 0.1667, 0.1667, 0.2171], ["C", 0.3333, 0.5, 0.2171], ["C", 0.5, 0.8333, 0.2171], ["C", 0.5, 0.3333, 0.2171], ["C", 0.6667, 0.6667, 0.2171], ["C", 0.8333, 0.0, 0.2171], ["C", 0.6667, 0.1667, 0.2171], ["C", 0.8333, 0.5, 0.2171], ["C", 0.0, 0.8333, 0.2171], ["C", 0.0, 0.3333, 0.2171], ["H", 0.1667, 0.6667, 0.2388], ["H", 0.3333, 0.0, 0.2388], ["H", 0.1667, 0.1667, 0.2388], ["H", 0.3333, 0.5, 0.2388], ["H", 0.5, 0.8333, 0.2388], ["H", 0.5, 0.3333, 0.2388], ["H", 0.6667, 0.6667, 0.2388], ["H", 0.8333, 0.0, 0.2388], ["H", 0.6667, 0.1667, 0.2388], ["H", 0.8333, 0.5, 0.2388], ["H", 0.0, 0.8333, 0.2388], ["H", 0.0, 0.3333, 0.2388], ["Nd", 0.7239, 0.0546, 0.7489], ["O", 0.8364, 0.706, 0.9661], ["O", 0.8242, 0.9069, 0.8492], ["O", 0.2804, 0.7752, 0.6474], ["O", 0.3337, 0.4598, 0.7754], ["O", 0.5791, 0.5169, 0.7095], ["O", 0.1556, 0.3319, 0.9657], ["Ba", 0.3724, 0.6104, 0.8159], ["O", 0.1647, 0.6536, 0.787], ["O", 0.3501, 0.6204, 0.7225], ["O", 0.4793, 0.2476, 0.8191], ["Ba", 0.9994, 0.4282, 0.8579], ["O", 0.7932, 0.8835, 0.6528], ["O", 0.5188, 0.5166, 0.965], ["Ba", 0.9108, 0.2602, 0.9397], ["Ba", 0.3144, 0.3772, 0.6921], ["Nd", 0.1653, 0.8959, 0.8757], ["O", 0.8244, 0.6522, 0.5911], ["Nd", 0.1822, 0.666, 0.9349], ["Nd", 0.8277, 0.6441, 0.6967], ["Ba", 0.8413, 0.2615, 0.6852], ["Ba", 0.2942, 0.9814, 0.6836], ["O", 0.7956, 0.1787, 0.5878], ["Ba", 0.5762, 0.8546, 0.6803], ["O", 0.5225, 0.3163, 0.9032], ["Ba", 0.0214, 0.8252, 0.6275], ["Nd", 0.1614, 0.8287, 0.8122], ["O", 0.7586, 0.8589, 0.733], ["Nd", 0.1877, 0.5406, 0.625], ["O", 0.3134, 0.1886, 0.7342], ["O", 0.2016, 0.0939, 0.9033], ["O", 0.6673, 0.3101, 0.9649], ["O", 0.6365, 0.74, 0.9008], ["Nd", 0.5407, 0.0683, 0.8073], ["O", 0.3186, 0.1492, 0.9641], ["Ba", 0.6285, 0.8155, 0.9448], ["O", 0.9797, 0.6867, 0.8464], ["O", 0.6704, 0.8598, 0.5913], ["O", 0.0097, 0.0193, 0.5924], ["O", 0.9689, 0.7665, 0.9058], ["Ba", 0.7241, 0.4657, 0.809], ["Nd", 0.0797, 0.9428, 0.9383], ["O", 0.1769, 0.05, 0.8403], ["O", 0.5681, 0.5283, 0.8447], ["O", 0.9852, 0.3232, 0.6418], ["Nd", 0.6036, 0.324, 0.7361], ["O", 0.0588, 0.0827, 0.7817], ["Nd", 0.5426, 0.6332, 0.7468], ["O", 0.1626, 0.8272, 0.9664], ["O", 0.6284, 0.4917, 0.7665], ["Nd", 0.9955, 0.1051, 0.8273], ["O", 0.9937, 0.5061, 0.9654], ["O", 0.3511, 0.475, 0.6428], ["O", 0.0084, 0.5094, 0.5902], ["O", 0.8224, 0.4468, 0.7151], ["O", 0.4854, 0.4624, 0.589], ["Nd", 0.8527, 0.0757, 0.6241], ["O", 0.6774, 0.2248, 0.7716], ["O", 0.0527, 0.8494, 0.7098], ["O", 0.8043, 0.1787, 0.8352], ["O", 0.8266, 0.5823, 0.6534], ["O", 0.3559, 0.8772, 0.8383], ["Ba", 0.1104, 0.4594, 0.7501], ["O", 0.5222, 0.9916, 0.9671], ["Ba", 0.7822, 0.3869, 0.6184], ["O", 0.6752, 0.0854, 0.915], ["Nd", 0.4844, 0.1105, 0.9294], ["Ba", 0.6266, 0.6502, 0.625], ["O", 0.3464, 0.6706, 0.9656], ["O", 0.1839, 0.8436, 0.5892], ["Ba", 0.4411, 0.9398, 0.6114], ["Ba", 0.3326, 0.3611, 0.9281], ["Nd", 0.2872, 0.2689, 0.6166], ["O", 0.0603, 0.4673, 0.9075], ["O", 0.3805, 0.1604, 0.5883], ["Ba", 0.3272, 0.8445, 0.7466], ["O", 0.66, 0.0766, 0.6468], ["O", 0.9594, 0.0146, 0.9674], ["O", 0.578, 0.0529, 0.7159], ["O", 0.2509, 0.1367, 0.6547], ["Ba", 0.6306, 0.959, 0.871], ["Nd", 0.3117, 0.2252, 0.7809], ["Nd", 0.379, 0.2902, 0.8563], ["O", 0.3463, 0.6765, 0.5896], ["Ba", 0.7536, 0.5182, 0.9303], ["O", 0.1597, 0.3428, 0.5901], ["Nd", 0.0185, 0.0134, 0.7351], ["Nd", 0.7694, 0.7026, 0.8683], ["O", 0.3047, 0.8827, 0.9113], ["O", 0.5454, 0.8858, 0.7772], ["O", 0.9616, 0.1906, 0.7255], ["O", 0.3267, 0.0045, 0.7834], ["O", 0.1922, 0.3405, 0.8423]]}, "definitions": "The barrier for holes is the channel's valence edge less the insulator's, and that for electrons is the insulator's conduction edge less the channel's. By our own rule, the glass's valence edge passes over one filled level for every 20 anions, which in oxides usually puts it 0.2 to 0.7 eV under the highest, and with nitrogen can put it further. Its conduction edge passes over up to as many empty levels that are spread over fewer than ten atoms.", "run_times": ["r²SCAN and HSE06 on the channel's crystal in our DFT code (8 atoms): 8 s on 16 vCPUs (Intel Xeon).", "melt, quench and vibrations of the glass with PET-MAD, 6 runs (90 atoms): 1,084 to 1,585 s each on 4 vCPUs (AMD EPYC).", "r²SCAN relaxation of the glass in our DFT code, 6 runs (90 atoms): 203 to 936 s each on 16 vCPUs (AMD EPYC, Intel Xeon).", "levels of the glass in our DFT code, once with HSE06 and twice with dielectric-dependent PBE0, 6 runs (90 atoms): 260 to 542 s each on 16 vCPUs (AMD EPYC).", "melt and quench of the insulator on the channel with PET-MAD, 10 runs (261 atoms): 776 to 1,365 s each on 16 vCPUs (AMD EPYC, Intel Xeon).", "r²SCAN relaxation of the stack in our DFT code, 10 runs (357 atoms): 245 to 830 s each on 16 vCPUs (AMD EPYC, Intel Xeon)."]}